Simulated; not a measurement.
{"formula": "Zr4SnC2As", "space_group": "P-6m2", "property": "relaxed structure and formation energy", "method": {"name": "r²SCAN", "program": "dft", "known_error": "On alloys and other crystals with few anions or none in our tests, it missed measured formation enthalpies by 0.05 eV per atom and volumes by 1.5% on average. Its competing phases and elements may have used any of our builds. Put on one zero, their energies agreed within 0.13 meV per atom in nine of ten, but about one magnetic run in fifty ended in another state."}, "notes": ["A learned potential took the relaxation's first steps, and DFT finished it. No distortion of lower symmetry was looked for, except any that an order of spins or orbitals brings, so the crystal may be unstable against one.", "The values with spin–orbit coupling rest on a further run, with no atom moved. All the others leave it out.", "The hull is built from a list of measured and predicted phases of these elements, in the same method. Most of those were relaxed by a learned potential and then loosely by DFT, which in a few left the potential's cell as it was.", "In our tests the cohesive energies of 22 transition metals missed by 0.4 eV per atom on average, and a compound carries its elements' errors in proportion.", "The states at the Fermi level are averaged over about 0.1 eV.", "A label such as Zr1 counts that element's sites, in the structure's order.", "Our list of phases has no other structure of this formula, so none was compared.", "r²SCAN puts grey tin, the reference for Sn, about 0.1 eV per atom too far below white tin, the metal (against the real difference in Mehl et al., arXiv:2010.07168). So a metal's formation energy can be about 0.1 eV too high for each Sn atom, as our fit to measured intermetallics also finds, with a wide scatter. That changes its energy above the hull only where elemental Sn is a competing phase."], "structure": {"cell": {"a": 3.43, "c": 13.586}, "sites": [["Zr", "2g", 0, 0, 0.36], ["Zr", "2h", "1/3", "2/3", 0.1765], ["Sn", "1a", 0, 0, 0], ["C", "2i", "2/3", "1/3", 0.2668], ["As", "1d", "1/3", "2/3", 0.5]], "relaxed_in": "r²SCAN", "before_relaxation": {"source": "a calculated one from the Open Quantum Materials Database", "space_group": "P-6m2", "cell": {"a": 3.428, "c": 13.716}, "sites": [["Zr", "2g", 0, 0, 0.3584], ["Zr", "2h", "1/3", "2/3", 0.1759], ["Sn", "1a", 0, 0, 0], ["C", "2i", "2/3", "1/3", 0.2656], ["As", "1d", "1/3", "2/3", 0.5]]}}, "values": {"formation_energy_eV_per_atom": -1.015, "energy_above_hull_meV_per_atom": 31, "cohesive_energy_eV_per_atom": 6.53, "band_gap_eV": 0.0, "states_at_fermi_level_per_eV_per_atom": 0.25, "unenhanced_sommerfeld_coefficient_mJ_per_K2_per_mol_of_atoms": 0.59, "density_g_per_cm3": 6.99, "volume_Å3_per_atom": 17.31, "magnetic_order": "none", "formation_energy_with_spin_orbit_eV_per_atom": -1.016, "band_gap_with_spin_orbit_eV": 0.0, "states_at_fermi_level_with_spin_orbit_per_eV_per_atom": 0.25, "dimensions_of_bonding": 3, "is_polar": false, "nearest_neighbours_Å": {"Zr–C": 2.33, "Zr–As": 2.75, "Zr–Sn": 3.11}, "neighbours": {"Zr1": "3 C at 2.35 Å, 3 As at 2.75 Å and 9 Zr (3 at 3.18 and 6 at 3.43 Å) [ZrC₃As₃ octahedron, angles 77 to 94°]", "Zr2": "3 C at 2.33 Å, 3 Sn at 3.11 Å and 9 Zr (3 at 3.18 and 6 at 3.43 Å)", "Sn": "6 Zr at 3.11 Å and 6 Sn at 3.43 Å [anticuboctahedron]", "C": "6 Zr (3 at 2.33 and 3 at 2.35 Å)", "As": "6 Zr at 2.75 Å"}, "lowest_mixture_of_other_formulas": [{"formula": "Zr3SnC2", "space_group": "P6_3/mmc", "share_of_atoms": 0.75, "formation_energy_eV_per_atom": -0.951, "structure_is_by_analogy": true}, {"formula": "ZrAs", "space_group": "P6_3/mmc", "share_of_atoms": 0.25, "formation_energy_eV_per_atom": -1.332, "structure_is_from": "the Materials Project"}], "energy_above_that_mixture_meV_per_atom": 31}, "notes_on_the_results": {"notes": ["Through its 3 C and 3 As, Zr1 shares a face with 1 Zr, edges with 9 Zr, and corners with 9 Zr (Zr–C/As–Zr 138 to 179°). Through its 3 C, Zr2 shares edges with 3 Zr, and corners with 9 Zr (Zr–C–Zr 95 to 179°). That count leaves out Sn.", "The formation energy is relative to ω-Zr (lower in r²SCAN than its usual form), grey Sn, graphite and black As (not its usual form).", "No lower state came from starting with parallel spins."]}, "run_times": {"relaxation_and_ground_state": ["The learned potential PET-MAD, first guess at the structure, which DFT may not use (8 atoms): 17 s on 4 vCPUs (AMD EPYC).", "r²SCAN single point, 5 runs (8 atoms): from 5 s (300 k-points, light settings) to 29 s (300 k-points, spin-polarised, light settings) on 4 vCPUs, summing to 60 s.", "r²SCAN relaxation (8 atoms, 363 k-points, 5 steps): 11 s on 4 vCPUs (AMD EPYC).", "r²SCAN single point with band energies (8 atoms, 432 k-points, bands at 144 k-points): 15 s on 4 vCPUs (AMD EPYC).", "r²SCAN single point with density of states (8 atoms, 243 k-points, 1,944-point k-mesh for the density of states): 10 s on 4 vCPUs (AMD EPYC).", "r²SCAN+SOC single point with density of states (8 atoms, 243 k-points, 1,944-point k-mesh for the density of states): 19 s on 16 vCPUs (Intel Xeon).", "Together these used 13 vCPU-minutes."]}}